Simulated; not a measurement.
{"formula": "NaSm(SeO3)(SeO4)", "space_group": "P2_1/c", "property": "orbital make-up of the electronic states", "method": {"name": "r²SCAN, with Löwdin's projections of the states", "program": "our DFT code", "known_error": "In our tests on 61 crystals, our DFT code and VASP agreed within 0.05 eV on a centre and 1 point on a share nine times in ten, but another choice of orbitals often changes a share by 10 to 60% of itself, and typically moves a centre by 0.1 eV, or by 0.3 for an early metal's d and 0.7 for a metal's p."}, "notes": ["Our DFT code projects the states on free atoms' orbitals, made orthogonal by Löwdin's method, and our own script averages over energy, so counts and shares are approximate.", "A shell's centre is the mean energy of the middle 80% of its filled states, over all its element's atoms, and its marks are the means around their 10% and 90% points. Its count includes its share of the bonds, so a formally empty shell has one too.", "What a shell has below the lowest energy that is counted, as in the 2s bands of N, O and F, is left out, so its count can be short.", "Energies are from the valence-band top, and states are counted down to −12 eV. A shell may have gaps between its marks, so its centre is a mean and needn't be a level. Weight in a distant band can pull a mark far out, and the centre too.", "The shares of the highest filled and the lowest empty state are means over any states that are degenerate with them. Those within 0.3 eV can differ, since a flatter band nearby can outweigh that state.", "The d shell of Sm is wide enough to take in part of the neighbours' states, so its weight in the filled states can be too high.", "These states are calculated without spin–orbit coupling, which would split Se 4p.", "The remaining notes are on the crystal's structure and ground state.", "Sm is calculated as trivalent, with its 4f electrons held in the core, so their moment and levels are left out. Its PAW file is pslibrary's, regenerated with an added f projector that was set by agreement with VASP.", "Sm's empty 4f level may really lie below the conduction band, and narrow the gap.", "The gap in r²SCAN is usually too narrow, unless a real 4f level lies inside it."], "caution": "Some of these results are doubtful; see the notes after them.", "values": {"filled_shells": {"Sm 5d": {"electrons_per_atom": 1.1, "centre_eV": -3.42, "lower_mark_eV": -6.7, "upper_mark_eV": -1.3}, "Se 4p": {"electrons_per_atom": 1.8, "centre_eV": -5.21, "lower_mark_eV": -6.2, "upper_mark_eV": -2.1}, "O 2p": {"electrons_per_atom": 4.9, "centre_eV": -2.63, "lower_mark_eV": -6.1, "upper_mark_eV": -0.9}}, "shares_within_0.3_eV_of_the_valence_band_top_percent": {"O 2p": 79, "Se 4p": 9, "Sm 5d": 1, "the rest": 10}, "shares_within_0.3_eV_of_the_conduction_band_bottom_percent": {"O 2p": 32, "Se 4p": 14, "Sm 5d": 5, "the rest": 49}, "shares_of_the_highest_filled_state_percent": {"O 2p": 79, "Se 4p": 9, "Sm 5d": 2, "the rest": 10}, "shares_of_the_lowest_empty_state_percent": {"O 2p": 33, "Sm 5d": 4, "Se 4p": 2, "the rest": 62}}, "structure": {"cell": {"a": 10.628, "b": 6.915, "c": 8.265, "beta": 91.28}, "sites": [["Na", "4e", 0.0634, 0.1263, 0.3113], ["Sm", "4e", 0.4164, 0.6522, 0.6948], ["Se", "4e", 0.1601, 0.644, 0.4584], ["Se", "4e", 0.328, 0.1723, 0.5539], ["O", "4e", 0.0568, 0.6812, 0.953], ["O", "4e", 0.1166, 0.0276, 0.834], ["O", "4e", 0.1875, 0.5661, 0.6455], ["O", "4e", 0.3051, 0.7224, 0.4221], ["O", "4e", 0.3419, 0.1174, 0.3577], ["O", "4e", 0.4082, 0.5025, 0.1607], ["O", "4e", 0.4478, 0.1581, 0.0652]], "relaxed_in": "r²SCAN", "starting_structure": "a measured one from the Crystallography Open Database"}, "ground_state": {"method": "r²SCAN", "program": "our DFT code", "energy_above_hull_meV_per_atom": 0, "magnetic_order_without_4f_moments": "none"}, "notes_on_the_results": {"notes": ["The rest of the states lies in shells that aren't named, such as most elements' outer s, or in no orbital, as between the atoms. At the conduction-band bottom it is so large that the named shells are a poor description. Most metals' empty p shells aren't projected on, so their neighbours' counts and shares take in part of that weight."]}, "run_times": {"this_property": ["Our DFT code, r²SCAN single point with density of states (44 atoms, 36 k-points, 336-point k-mesh for the density of states): 4.8 min on 16 vCPUs (Intel Xeon)."]}}